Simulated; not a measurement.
{"film": "amorphous In–Ga–Zn oxide (In:Ga:Zn = 1:3:6)", "defect": "one added H", "method": "Plane-wave PAW DFT in VASP 6.6.1, with the potentials In_d, Ga_d_GW, Zn, O and H, at 450 eV, in a periodic amorphous cell of about 72 metal atoms, made self-consistent at the one k-point (¼, ¼, ¼). Each run begins with a rough one in PBEsol, which in a charged cell gives a BRMIX warning, as it starts from neutral atoms. Every run is a single point at a structure that r²SCAN relaxed in our DFT code, in a cell that a learned potential had quenched. A defect's structure is a minimum from a search about one site. It needn't be the lowest there, nor its charge the stable one. The cell has one defect for about 100 O, and a uniform background cancels any charge. Its O are matched to the perfect film's by the least movement, which also names any vacant site, and a distance from the defect is from the nearest of that site and its H. The O K edge is the absorption of X-rays by one O's 1s electron, in the dipole approximation, as the mean of three polarisations. The cell is made self-consistent, without spin, with a whole 1s electron or half of one taken from that O and from the cell, in the meta-GGA r²SCAN or LAK. With that density held, the empty levels are found at four special k-points. A line's energy is its level, plus the cost in total energy of the whole hole in the same functional, plus one constant for each method, which puts crystalline ZnO's highest peak at 537.6 eV, the median of seven published spectra, which span 1.1 eV. Lines are Gaussians, 1 eV wide at half height, and there are no vibrations or excitations of a second electron. Everything is for 528 to 548 eV. The edge is where the cross-section first reaches 0.25 Mb, the mean energy is weighted by it, and a peak is a maximum that stands out by 3% of the highest. An initial-state shift is the depth of r²SCAN's 1s level with no hole, less the mean in the perfect cell. For that, the levels of the half of the atoms that lie furthest from the defect are aligned with the perfect cell's. The O is the hydroxyl's, or at a vacancy the one within 4 Å whose level the vacancy changes most, up or down. It's compared with the O at the same site of the perfect film. A film's spectrum would be the mean over all its O. The initial-state shifts aren't corrected for the charged defect's periodic images or background. In, Ga and Zn count as bonded to O within 2.65, 2.35 and 2.5 Å, and to H within 2.45, 2.2 and 2.25, and H to O within 1.3.", "film's_making": "The film is modelled by 8 cubic, periodic and stoichiometric cells of 154 atoms, with no surface and no hydrogen of their own. A learned potential cooled each from a melt, at 10 K/ps from 1,900 to 700 K, at no pressure. r²SCAN relaxed the cells to zero pressure, though a cube keeps a shear stress of about 1 GPa, and aged them: it put a vacancy (neutral, and +2) or a proton at each O, or a hydride beside each metal atom, relaxed, undid that and relaxed again, and kept any form that was over 0.04 eV lower with no O–O or metal–metal bond. A wider search can still find lower ones. A sputtered or ALD film isn't made so, and its structure may differ.", "known_errors": "At three sites in r²SCAN with a whole hole, a 3×3×3 mesh in place of the four k-points changed the cross-section by 1% on average, and moved the edge and peaks by at most 0.1 eV, though a faint peak can come or go. No larger cell was tried, and no second code has repeated a spectrum.", "lab_check": "Six measured peaks of crystalline β-Ga₂O₃, In₂O₃ and Mg(OH)₂ were compared with our nearest ones. On the scale that we had fixed beforehand, from the highest peaks of ZnO and MgO, r²SCAN's with a whole hole were 1.0 eV off on average, or 30% of the peaks' spacing, which misses our bar of 15%. That matched different peaks of MgO, so after seeing the spectra we set the scale here on ZnO alone. On it the miss is 0.5 eV (15%) with a whole hole in either functional, which is no fresh test. Half a hole does as well on the oxides, but gives no separate first peak in the hydroxide. The heights weren't checked, and we found no measured spectrum of a film like these or of a defect.", "series": "O K edges: added H atoms in amorphous In–Ga–Zn oxide (In:Ga:Zn = 1:3:6)", "cell": {"name": "cell 1, site 88", "atoms_with_no_defect": "In7 Ga21 Zn42 O84", "side_Å": 12.53, "film's_density_g/cm³": 5.44}, "charge": "+1", "hydrogen_is": "a hydroxyl", "atoms_within_4_Å_of_the_defect_or_described_below,_by_their_numbers_in_this_cell,_xyz_in_Å": "H 154: 0.00 0.00 0.00; O 129: -0.32 -0.61 -0.72; O 91: 0.57 0.64 1.56; Zn 55: 1.11 -2.02 -0.83; Zn 65: -0.09 -1.00 2.26; Zn 44: -1.08 0.37 -2.21; Zn 30: -2.27 -1.34 -0.17; Ga 26: -0.03 2.41 1.46; O 117: -1.60 -1.96 1.55; O 122: -1.62 2.07 -1.84; O 99: 1.00 -3.09 0.75; O 88: -0.17 3.51 0.02; O 78: 3.30 1.09 -0.96; Zn 35: 2.32 1.15 2.58; O 137: 1.67 -0.02 -3.39; O 120: 2.99 -1.91 -1.36; O 152: -3.72 -0.38 0.68; Ga 23: 3.14 -0.26 -2.17; O 92: -1.68 2.57 2.30; Ga 8: -0.29 3.35 -1.87; O 128: 1.33 2.70 -2.53; Zn 40: -0.87 -3.70 1.03; O 70: 0.75 -2.90 -2.56; Zn 46: -3.35 1.11 1.87", "O": "atom 129", "is": "a hydroxyl's O", "neighbours_(and_how_many_O_each_metal_has)": "Zn at 1.94 Å (3 O), Zn at 2.01 Å (4 O), Zn at 2.15 Å (4 O); H at 0.994 Å", "from_the_defect_Å": 0.99, "in_the_perfect_film": "Zn at 1.83 Å (3 O), Zn at 1.90 Å (4 O), Zn at 1.96 Å (4 O)", "moved_from_there_Å": 0.23, "initial-state_shift_in_r²SCAN_eV": 1.49, "of_which_the_change_from_the_perfect_film_eV": 1.78, "absorption_in_the_perfect_film": {"cross-section_in_Mb_at_every_0.5_eV_from_528_eV": {"r²SCAN, whole hole": "0.00 0.00 0.00 0.00 0.01 0.05 0.11 0.21 0.41 0.73 0.95 1.00 0.89 0.76 0.62 0.58 0.64 0.69 0.76 0.78 0.72 0.63 0.54 0.48 0.45 0.44 0.43 0.41 0.39 0.43 0.48 0.50 0.50 0.48 0.44 0.40 0.36 0.33 0.33 0.33 0.35", "r²SCAN, half a hole": "0.00 0.00 0.00 0.01 0.03 0.07 0.13 0.23 0.39 0.62 0.86 1.01 1.03 0.84 0.69 0.71 0.75 0.84 0.90 0.91 0.88 0.78 0.69 0.64 0.60 0.56 0.50 0.45 0.48 0.53 0.57 0.62 0.60 0.55 0.50 0.46 0.42 0.40 0.38 0.38 0.41", "LAK, whole hole": "0.00 0.00 0.00 0.00 0.02 0.07 0.13 0.25 0.51 0.83 0.97 0.91 0.77 0.67 0.58 0.59 0.64 0.68 0.74 0.74 0.69 0.60 0.52 0.46 0.43 0.43 0.43 0.40 0.39 0.43 0.47 0.48 0.49 0.47 0.42 0.38 0.35 0.33 0.32 0.33 0.35"}, "peaks_in_eV_(and_Mb)": {"r²SCAN, whole hole": "533.4 (1.00), 537.3 (0.78), 543.9 (0.50)", "r²SCAN, half a hole": "533.8 (1.04), 537.4 (0.91), 543.6 (0.62)", "LAK, whole hole": "533.1 (0.97), 537.2 (0.75), 544.0 (0.49)"}, "edge_eV": {"r²SCAN, whole hole": 531.64, "r²SCAN, half a hole": 531.59, "LAK, whole hole": 531.5}, "mean_energy_eV": {"r²SCAN, whole hole": 538.52, "r²SCAN, half a hole": 538.73, "LAK, whole hole": 538.43}}, "absorption_with_the_defect": {"cross-section_in_Mb_at_every_0.5_eV_from_528_eV": {"r²SCAN, whole hole": "0.00 0.00 0.00 0.00 0.00 0.00 0.00 0.00 0.00 0.01 0.03 0.12 0.34 0.71 0.95 1.01 0.95 0.86 0.81 0.78 0.90 1.28 1.75 1.64 1.10 0.69 0.47 0.41 0.40 0.39 0.41 0.43 0.40 0.39 0.38 0.37 0.38 0.40 0.38 0.34 0.31", "r²SCAN, half a hole": "0.00 0.00 0.00 0.00 0.00 0.00 0.00 0.00 0.00 0.02 0.06 0.16 0.33 0.56 0.75 0.86 0.86 0.80 0.69 0.68 0.72 0.86 1.14 1.45 1.69 1.52 1.08 0.82 0.68 0.64 0.63 0.59 0.56 0.54 0.49 0.48 0.51 0.50 0.43 0.38 0.35", "LAK, whole hole": "0.00 0.00 0.00 0.00 0.00 0.00 0.00 0.00 0.00 0.01 0.04 0.13 0.37 0.75 0.97 1.00 0.92 0.84 0.80 0.78 0.89 1.24 1.70 1.57 1.05 0.67 0.46 0.40 0.38 0.38 0.41 0.43 0.40 0.38 0.37 0.37 0.38 0.40 0.38 0.34 0.31"}, "peaks_in_eV_(and_Mb)": {"r²SCAN, whole hole": "535.5 (1.01), 539.1 (1.80)", "r²SCAN, half a hole": "535.6 (0.87), 540.1 (1.69)", "LAK, whole hole": "535.4 (1.00), 539.1 (1.74)"}, "edge_eV": {"r²SCAN, whole hole": 533.84, "r²SCAN, half a hole": 533.79, "LAK, whole hole": 533.8}, "mean_energy_eV": {"r²SCAN, whole hole": 539.53, "r²SCAN, half a hole": 540.21, "LAK, whole hole": 539.5}}, "change_from_the_perfect_film_eV": {"edge": {"r²SCAN, whole hole": 2.19, "r²SCAN, half a hole": 2.2, "LAK, whole hole": 2.3}, "mean energy": {"r²SCAN, whole hole": 1.01, "r²SCAN, half a hole": 1.48, "LAK, whole hole": 1.07}}, "run_times": ["r²SCAN ground state, with core levels and field gradients, in VASP, 2 runs (154 to 155 atoms): 353 to 414 s each on 16 vCPUs (AMD EPYC, Intel Xeon).", "r²SCAN single point with a core hole, and its absorption at that density, in VASP, 2 runs (154 to 155 atoms): 1,974 to 2,536 s each on 16 vCPUs (Intel Xeon).", "r²SCAN single point with half a core hole, and its absorption at that density, in VASP, 2 runs (154 to 155 atoms): 1,498 to 1,983 s each on 16 vCPUs (AMD EPYC).", "LAK single point with a core hole, and its absorption at that density, in VASP, 2 runs (154 to 155 atoms): 2,270 to 2,330 s each on 16 vCPUs (AMD EPYC, Intel Xeon).", "LAK ground state, with core levels and field gradients, in VASP, 2 runs (154 to 155 atoms): 923 to 978 s each on 16 vCPUs (AMD EPYC, Intel Xeon)."]}